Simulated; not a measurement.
{"material": "amorphous SiO₂/largely crystalline HfO₂ with an oxide layer of Pm, at 3.6×10¹⁴ cations/cm²", "family": "thinner and thicker dipole layers between amorphous silica and largely crystalline hafnia", "design": {"dopant": "Pm", "codopant": null, "share": 50, "cations": 4}, "added_cations_1e14_per_cm2": {"Pm": 3.63}, "method": "Learned potentials made this structure. NEP89 quenched the two films, and PET-MAD relaxed them, and then, with every mass set to 25 u, melted the middle of the stack at 5000 K, held it at 3200 K for 4.5 ps, cooled it to 1400 K in 9 ps and then to 100 K, and relaxed it. r²SCAN in our DFT code at 500 eV (PAW, Γ point, dipole correction) then relaxed it for up to 12 steps, towards 0.12 eV/Å. Atoms tagged 0 stayed where the potentials put them, and those tagged 2 moved as one body. The undoped stacks' and crystalline oxides' values were calculated beforehand in our DFT code, with the same PAW files. A threshold shift is the vacuum step of a blank, which is the same stack with a layer of HfO₂, less this stack's. The learned potential is poor for open 4f shells, so it melted La in place of Pm, and only the DFT relaxation tells the two apart. There Pm is trivalent, with its 4f electrons held in the core, so their levels are left out of the gap. The blank's layer has as many cations as this one. What HSE06 adds to the blank is taken from a blank with eight. No cell was tested for whether bonds still join the silica to the hafnia.", "check_against_measurements": "At this dose the method failed its check. With La, Al and Y, mean shifts from the blank were 0.165 V off, where predicting no shift gives 0.166, though the three came out in the measured order. From the stack with no layer, which wasn't the check's zero, they were 0.05 V off. The measured values were interpolated or scaled from other doses, and the other elements and quantities are unchecked at this one. No measured shift was compared for Pm.", "limits": "There is no silicon channel, gate metal or fixed charge, and the layer was put at the interface by hand. The potentials have no explicit long-range electrostatics. PET-MAD's energies favour large dipoles more than r²SCAN's do, so it probably exaggerates differences between layers. The slab's free faces can set its gap. The melt's height is fixed by an assumed volume for each oxide, which the added thickness mostly repeats.", "note": "This is one small glass. Its step scatters from glass to glass by 0.6 to 1.2 V, depending on the layer, so only the mean of many is a prediction. A state's shares are as our DFT code divides it among the atoms, and another division would give other shares.", "caution": "Some of these results are doubtful; see the notes after them.", "zero_of_the_shifts": "The blank only adds HfO₂ to HfO₂, which should shift nothing, yet its vacuum step lies 0.21 ± 0.05 V from that of the stack with no layer, for an unknown cause. So the zero of these shifts is unsure by about that much, and those from the blank were mostly more negative than the measured ones.", "threshold_shift_of_all_cells_V": {"mean": -0.421, "standard_error": 0.082, "cells": 128, "mean_from_the_stack_with_no_layer": -0.207}, "r2SCAN": {"vacuum_step_hafnia_less_silica_eV": -1.946, "slab_gap_eV": 3.354, "highest_filled_state_shares": {"Si": 0.05, "O": 0.95, "Hf": 0.0, "Pm": 0.0}, "lowest_empty_state_shares": {"Si": 0.0, "O": 0.39, "Hf": 0.61, "Pm": 0.0}, "threshold_shift_V": 0.545, "largest_force_left_eV_per_angstrom": 0.154, "dopants": {"Pm": {"effective_coordination_number": 5.43, "oxygen_bond_angstrom": 2.381, "share_of_its_oxygens_on_Si": 0.52, "share_of_its_oxygens_on_Hf": 0.67}}, "Si_O_Si_bridges": 43, "oxygens_on_one_Si": 11, "O_O_bonds": 0}, "structure_from_the_learned_potentials": {"cell_angstrom": [10.5, 10.5, 28.0], "elements": "Si O O Si Si Si Si O O Si Si O Si O O O O O O Si O O Si O O O O Si O Si O Si O O O O O O Si O O O Si O Si O Si Si O Si O Si Si O O Si O O O O O O O Si O Si O O O O O O O O O Hf Hf Hf O O O Hf O Hf O Hf O Hf Hf Hf O O O Hf O O Hf Hf O O Hf Hf O O O Hf O O Hf O O Hf O O O O O Hf Hf O O Hf O O Hf O O Hf Hf O O O O O O O O O O O Hf O O O O O O Pm O O Pm Pm O Pm", "tags": "0001100000110101011101100110010111110111010011111000110111100100101010101212122222122221221121121121212111221112112121221122122221112112112111221111111111", "positions_angstrom": [[0.76, 0.581, 5.935], [4.452, 4.374, 8.101], [8.65, 3.185, 6.824], [1.632, 3.981, 11.8], [9.623, 5.289, 10.342], [4.683, 7.5, 6.634], [5.706, 1.906, 6.027], [0.191, 9.733, 6.642], [2.17, 0.05, 5.282], [8.631, 1.666, 6.235], [6.983, 6.682, 10.718], [5.233, 7.035, 10.382], [9.533, 9.768, 7.784], [1.233, 5.147, 15.454], [4.379, 6.017, 6.022], [0.212, 4.365, 11.162], [1.183, 1.844, 6.86], [1.78, 2.688, 12.748], [9.397, 5.022, 14.198], [6.338, 2.121, 13.78], [5.341, 3.475, 5.763], [6.033, 0.339, 9.602], [5.802, 6.407, 13.725], [3.704, 10.429, 7.537], [3.813, 7.754, 7.99], [6.132, 1.532, 12.273], [10.206, 6.845, 10.132], [9.352, 4.511, 7.428], [2.787, 3.875, 6.124], [0.447, 5.568, 14.138], [4.206, 8.718, 5.644], [8.029, 4.276, 14.767], [10.029, 9.517, 9.342], [6.802, 5.414, 14.724], [7.764, 1.897, 18.274], [7.865, 10.459, 11.478], [7.197, 1.58, 5.485], [5.048, 9.802, 11.68], [3.159, 4.429, 9.251], [6.556, 6.513, 12.335], [8.646, 0.603, 7.477], [2.968, 3.963, 10.843], [1.56, 3.396, 7.072], [2.054, 3.38, 8.617], [3.882, 7.322, 9.574], [1.618, 5.2, 12.988], [9.526, 8.33, 10.413], [3.566, 10.029, 11.003], [3.119, 8.535, 10.437], [7.62, 7.162, 7.783], [9.89, 1.242, 5.242], [4.726, 0.668, 8.568], [6.307, 0.277, 11.237], [2.55, 10.277, 12.254], [8.622, 8.436, 7.78], [9.036, 10.1, 12.555], [7.092, 6.439, 9.084], [3.621, 0.697, 9.851], [4.246, 6.038, 13.756], [9.582, 4.357, 9.024], [0.354, 4.46, 6.792], [7.938, 8.058, 10.684], [4.675, 0.869, 5.308], [4.265, 4.461, 6.476], [8.446, 9.512, 13.916], [3.661, 10.243, 5.912], [2.892, 6.012, 9.504], [8.454, 5.859, 7.199], [8.19, 5.443, 11.033], [5.608, 1.663, 7.644], [8.049, 4.069, 16.385], [6.298, 7.531, 6.896], [2.535, 4.984, 19.055], [6.594, 1.617, 22.756], [4.469, 8.607, 18.926], [5.156, 1.616, 21.23], [6.192, 1.374, 17.06], [10.412, 5.111, 21.226], [6.269, 10.365, 20.943], [9.039, 5.11, 22.694], [3.743, 6.871, 20.751], [10.406, 1.615, 21.227], [0.058, 3.321, 17.262], [5.154, 8.617, 21.236], [3.741, 10.369, 20.748], [7.742, 10.364, 22.328], [9.001, 3.356, 20.743], [3.698, 6.662, 18.67], [7.744, 6.863, 22.328], [7.745, 3.36, 22.326], [10.134, 7.179, 16.803], [0.354, 7.159, 14.03], [3.783, 8.621, 22.708], [1.233, 5.088, 17.493], [3.044, 8.209, 15.471], [8.995, 6.866, 20.744], [3.582, 0.038, 18.671], [8.863, 10.49, 18.508], [1.342, 8.616, 22.755], [10.064, 0.037, 16.924], [2.492, 6.866, 22.333], [9.01, 3.405, 18.559], [6.278, 3.364, 20.935], [10.166, 1.587, 19.096], [1.095, 9.58, 14.58], [3.823, 3.355, 18.588], [1.028, 3.363, 20.935], [6.6, 5.112, 22.756], [0.986, 1.473, 17.213], [5.402, 3.335, 17.132], [4.799, 6.392, 16.992], [2.494, 3.363, 22.329], [7.764, 5.049, 18.789], [1.652, 1.708, 15.329], [1.021, 6.865, 20.942], [1.948, 9.959, 17.636], [1.019, 10.366, 20.942], [8.984, 6.857, 18.48], [2.49, 10.367, 22.332], [9.035, 8.616, 22.698], [4.522, 0.25, 16.928], [1.275, 0.804, 13.558], [3.785, 1.616, 22.704], [3.75, 3.362, 20.747], [6.392, 5.163, 17.333], [6.27, 6.866, 20.945], [1.348, 5.113, 22.755], [10.406, 8.616, 21.228], [5.161, 5.113, 21.231], [7.438, 7.047, 17.162], [10.265, 5.251, 18.988], [9.668, 8.66, 19.072], [8.991, 10.366, 20.741], [5.085, 5.073, 19.099], [4.988, 1.585, 19.09], [6.595, 8.615, 22.758], [2.445, 1.763, 18.633], [6.13, 7.819, 14.465], [1.342, 1.619, 22.757], [7.139, 10.047, 17.55], [1.283, 8.586, 16.37], [2.729, 3.757, 16.943], [3.788, 5.114, 22.7], [9.035, 1.61, 22.701], [9.971, 0.886, 12.861], [7.726, 3.023, 13.835], [6.469, 1.15, 15.094], [2.549, 7.894, 13.313], [2.038, 7.035, 17.636], [10.028, 8.975, 11.833], [5.369, 8.609, 16.41], [8.562, 7.618, 14.886], [5.083, 3.068, 14.02], [3.21, 3.843, 14.67]]}, "structure_after_r2SCAN": {"cell_angstrom": [10.5, 10.5, 28.0], "elements": "Si O O Si Si Si Si O O Si Si O Si O O O O O O Si O O Si O O O O Si O Si O Si O O O O O O Si O O O Si O Si O Si Si O Si O Si Si O O Si O O O O O O O Si O Si O O O O O O O O O Hf Hf Hf O O O Hf O Hf O Hf O Hf Hf Hf O O O Hf O O Hf Hf O O Hf Hf O O O Hf O O Hf O O Hf O O O O O Hf Hf O O Hf O O Hf O O Hf Hf O O O O O O O O O O O Hf O O O O O O Pm O O Pm Pm O Pm", "tags": "0001100000110101011101100110010111110111010011111000110111100100101010101212122222122221221121121121212111221112112121221122122221112112112111221111111111", "positions_angstrom": [[0.76, 0.581, 5.935], [4.452, 4.374, 8.101], [8.65, 3.185, 6.824], [1.743, 4.005, 11.658], [9.665, 5.34, 10.309], [4.683, 7.5, 6.634], [5.706, 1.906, 6.027], [0.191, 9.733, 6.642], [2.17, 0.05, 5.282], [8.631, 1.666, 6.235], [7.004, 6.692, 10.696], [5.264, 7.065, 10.317], [9.533, 9.768, 7.784], [1.639, 5.731, 15.18], [4.379, 6.017, 6.022], [0.316, 4.452, 11.097], [1.183, 1.844, 6.86], [1.9, 2.722, 12.609], [9.682, 5.204, 14.125], [6.456, 2.525, 13.471], [5.341, 3.475, 5.763], [6.042, 0.304, 9.553], [5.93, 6.637, 13.7], [3.704, 10.429, 7.537], [3.813, 7.754, 7.99], [6.189, 1.787, 12.042], [10.2, 6.914, 10.097], [9.352, 4.511, 7.428], [2.787, 3.875, 6.124], [0.695, 5.793, 13.871], [4.206, 8.718, 5.644], [8.245, 4.519, 14.564], [10.012, 9.558, 9.34], [7.046, 5.703, 14.686], [8.095, 2.302, 18.075], [7.894, 10.591, 11.439], [7.197, 1.58, 5.485], [5.117, 9.94, 11.722], [3.184, 4.446, 9.205], [6.51, 6.44, 12.253], [8.646, 0.603, 7.477], [3.111, 3.946, 10.768], [1.56, 3.396, 7.072], [2.054, 3.38, 8.617], [3.888, 7.33, 9.57], [1.858, 5.19, 12.84], [9.503, 8.385, 10.416], [3.64, 10.061, 11.004], [3.194, 8.565, 10.466], [7.62, 7.162, 7.783], [9.89, 1.242, 5.242], [4.726, 0.668, 8.568], [6.346, 0.405, 11.173], [2.634, 10.294, 12.268], [8.622, 8.436, 7.78], [9.088, 10.31, 12.501], [7.135, 6.412, 9.082], [3.64, 0.724, 9.855], [4.36, 6.348, 13.877], [9.582, 4.357, 9.024], [0.354, 4.46, 6.792], [7.913, 8.101, 10.687], [4.675, 0.869, 5.308], [4.265, 4.461, 6.476], [8.546, 9.85, 13.938], [3.661, 10.243, 5.912], [2.886, 6.024, 9.491], [8.454, 5.859, 7.199], [8.261, 5.493, 11.05], [5.608, 1.663, 7.644], [8.267, 4.211, 16.167], [6.298, 7.531, 6.896], [2.911, 5.452, 18.687], [6.958, 2.107, 22.434], [4.891, 9.086, 18.614], [5.52, 2.106, 20.908], [6.542, 1.856, 16.778], [10.775, 5.601, 20.904], [6.632, 10.855, 20.621], [9.402, 5.6, 22.372], [4.106, 7.361, 20.429], [10.77, 2.106, 20.905], [0.348, 3.818, 16.927], [5.517, 9.107, 20.914], [4.104, 10.859, 20.426], [8.105, 10.854, 22.006], [9.364, 3.846, 20.421], [4.04, 7.181, 18.343], [8.108, 7.354, 22.006], [8.108, 3.851, 22.004], [10.423, 7.58, 16.469], [0.493, 7.305, 13.464], [4.146, 9.111, 22.386], [1.555, 5.546, 17.205], [3.333, 8.844, 15.445], [9.358, 7.356, 20.421], [3.991, 0.501, 18.368], [9.213, 10.961, 18.19], [1.706, 9.106, 22.433], [10.474, 0.512, 16.674], [2.855, 7.356, 22.01], [9.301, 3.863, 18.214], [6.641, 3.854, 20.613], [10.526, 2.087, 18.783], [1.1, 9.66, 14.458], [4.157, 3.823, 18.273], [1.391, 3.854, 20.613], [6.963, 5.602, 22.434], [1.387, 2.003, 17.049], [5.668, 3.806, 16.825], [5.142, 6.932, 16.704], [2.857, 3.854, 22.007], [8.103, 5.524, 18.426], [1.974, 1.92, 15.117], [1.384, 7.356, 20.62], [2.258, 10.502, 17.561], [1.382, 10.857, 20.62], [9.305, 7.321, 18.154], [2.853, 10.857, 22.01], [9.398, 9.106, 22.376], [4.907, 0.688, 16.629], [1.374, 0.911, 13.456], [4.148, 2.106, 22.382], [4.113, 3.852, 20.425], [6.681, 5.622, 17.003], [6.633, 7.357, 20.622], [1.711, 5.603, 22.433], [10.769, 9.106, 20.906], [5.524, 5.603, 20.909], [7.777, 7.514, 16.812], [10.596, 5.723, 18.68], [10.064, 9.121, 18.722], [9.354, 10.856, 20.419], [5.431, 5.573, 18.781], [5.377, 2.071, 18.777], [6.958, 9.105, 22.436], [2.84, 2.236, 18.466], [6.42, 8.08, 14.247], [1.706, 2.109, 22.435], [7.504, 10.5, 17.212], [1.512, 9.123, 16.35], [2.921, 4.026, 16.659], [4.152, 5.605, 22.378], [9.398, 2.101, 22.379], [10.094, 1.065, 12.704], [7.862, 3.418, 13.483], [6.682, 1.613, 14.81], [2.74, 8.116, 13.435], [2.279, 7.528, 17.478], [9.964, 9.08, 11.828], [5.814, 9.088, 16.136], [8.907, 7.865, 14.58], [5.233, 3.506, 13.706], [3.286, 3.988, 14.408]]}, "notes_on_the_results": {"known_limit": "Where our DFT code holds a lanthanide's 4f shell in the core, it uses pslibrary's PAW files with an added f projector. That projector was set by agreement with VASP, so a repeat in VASP isn't wholly independent. "}, "run_times": ["melt and quench of 2 cells with the learned potential PET-MAD, 64 runs (154 atoms): 2,827 to 5,290 s each on 4 vCPUs (AMD EPYC).", "r²SCAN relaxation in our DFT code, 128 runs (154 atoms): 116 to 854 s each on 16 vCPUs (AMD EPYC, Intel Xeon).", "HSE06 single point in our DFT code, 4 runs (154 atoms): 492 to 603 s each on 16 vCPUs (AMD EPYC)."]}